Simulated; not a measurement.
{"formula": "BaSn5", "space_group": "P6/mmm", "property": "sound speeds, the Debye temperature, and rough estimates of the thermal conductivity", "method": {"name": "Christoffel's equation for sound, starting from the crystal as relaxed in LAK", "program": "VASP 6.6.1", "run_in": "LAK", "by_quantity": ["Debye temperature, longitudinal speed of sound, transverse speed of sound: LAK, from the elastic constants"], "in_general": "The elastic constants, from strained cells in the ground state's own method, give the speeds and the Debye temperature. Cahill's model gives the conductivity of a glass, and Slack's formula a rough one for the crystal, with no scattering calculated and the anharmonicity guessed from Poisson's ratio. In our test on 51 measured crystals, with r²SCAN's elastic constants, Slack's was typically off by a factor of 2.6, either way. The ground state's own program gives the stresses. Our own scripts fit the elastic constants to them, and apply the published formulas."}, "structure": {"cell": {"a": 5.507, "c": 7.411}, "sites": [["Ba", "1a", 0, 0, 0], ["Sn", "1b", 0, 0, 0.5], ["Sn", "4h", "1/3", "2/3", 0.2941]], "relaxed_in": "LAK", "starting_structure": "a calculated one from the Materials Project"}, "values": {"longitudinal_sound_speed_of_a_polycrystal_in_km/s": 2.65, "shear_sound_speed_of_a_polycrystal_in_km/s": 1.14, "Debye_mean_of_the_sound_speeds_in_km/s": 1.05, "highest_sound_speed_in_any_direction_in_km/s": 2.98, "lowest_sound_speed_in_any_direction_in_km/s": 0.52, "acoustic_impedance_of_a_polycrystal_in_MRayl": 16.5, "Debye_temperature_from_the_elastic_constants_in_K": 98, "least_lattice_thermal_conductivity_at_300_K_by_Cahill's_model_in_W/(m_K)": 0.27, "lattice_thermal_conductivity_at_300_K_by_Slack's_formula_in_W/(m_K)": null}, "notes_on_the_results": {"notes": ["Sound, from the elastic constants by VASP's LAK: in a polycrystal 2.65 km/s lengthwise and 1.14 in shear, from a bulk modulus of 32.8 GPa, a shear modulus of 8.1 GPa and a density of 6.24 g/cm³. Its acoustic impedance is 16.5 MRayl.", "The three waves' speeds in km/s are 2.87, 1.62 and 0.52 along a; 2.98, 1.62 and 1.62 along c. Over all directions they range from 0.52 to 2.98.", "Debye temperature: 98 K, from a mean speed of 1.05 km/s, which is over the single crystal's directions and weights the slowest waves most.", "Cahill's model gives 0.27 W/(m K) at 300 K for the conductivity that its lattice would have as a glass, which is roughly the least that it could have.", "In LAK it is a metal, whose electrons carry and scatter heat, so Slack's estimate is left out."]}, "run_times": {"this_calculation": ["The learned potential PET-OMat, finite-difference Hessian to precondition DFT's relaxation, 4 runs (6 atoms): 10 to 11 s each on 4 vCPUs (AMD EPYC), summing to 43 s.", "VASP, LAK relaxation in a fixed cell for the elastic constants, 2 runs (6 atoms, 1,296 k-points): 8.6 min (2 steps) and 11 min (4 steps) on 16 vCPUs (Intel Xeon).", "VASP, LAK relaxation in a fixed cell for the elastic constants, 2 runs (6 atoms, 1,296 k-points): 1.7 h (9 steps) and 1.8 h (11 steps) on 32 vCPUs (Intel Xeon).", "Together these used 117 vCPU-hours."]}}